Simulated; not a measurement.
{"formula": "Sr2IrIn6", "space_group": "P-3m1", "property": "plasma frequency and Fermi velocity", "method": {"name": "r²SCAN", "program": "The DFT code and BoltzTraP2 26.3.1", "known_error": "In our tests on 28 metals, its plasma frequencies missed the measured ones by 13% in the median and were mostly too high, most of all in the magnets Fe and FeSn, at 1.7 and 2.6 times the measured."}, "notes": ["BoltzTraP2 interpolated the bands from 284 irreducible k-points. The sums over the Fermi surface are at 300 K, without spin–orbit coupling. The plasma frequency is Drude's, unscreened. All electrons are taken to have one mean free path λ, which isn't calculated. Correlations that make electrons heavier are left out."], "values": {"plasma_frequency_eV": 3.46, "rms_fermi_velocity_1e5_m_per_s": 5.28, "resistivity_times_mean_free_path_1e-16_ohm_m2": 24.2, "lowest_plasma_frequency_eV": 3.44, "highest_plasma_frequency_eV": 3.47, "resistivity_times_mean_free_path_along_best_axis_1e-16_ohm_m2": 24.0, "resistivity_times_mean_free_path_along_worst_axis_1e-16_ohm_m2": 24.2}, "structure": {"cell": {"a": 6.613, "c": 6.146}, "sites": [["Sr", "2d", "1/3", "2/3", 0.178], ["Ir", "1a", 0, 0, 0], ["In", "6i", 0.1708, 0.8292, 0.6919]], "relaxed_in": "r²SCAN", "starting_structure": "a calculated one from the Alexandria database"}, "ground_state": {"method": "r²SCAN", "program": "dft", "energy_above_hull_meV_per_atom": 98, "magnetic_order": "none"}, "notes_on_the_results": {"notes": ["The plasma frequency is 3.47 eV in the ab plane and 3.44 along c, with a root mean square of 3.46. On their own k-mesh, these sums have 0.42 states per eV and atom at the Fermi level.", "The resistivity times λ is 24.2 × 10⁻¹⁶ Ω m² in the ab plane and 24.0 along c, with a harmonic mean of 24.2."]}, "run_times": {"this_property": ["r²SCAN single point with band energies (9 atoms, 180 k-points, bands at 51 k-points): 14 s on 4 vCPUs (AMD EPYC).", "r²SCAN single point with band energies, 4 runs (9 atoms, 180 k-points): from 9 s (bands at 119 k-points) to 16 s (bands at 320 k-points) on 16 vCPUs, summing to 53 s.", "BoltzTraP2, band interpolation and Boltzmann transport, 3 runs (9 atoms, 5 bands): from 5 s (51 irreducible k-points) to 7 s (119 irreducible k-points) on 4 vCPUs (AMD EPYC), summing to 17 s.", "Together these used 16 vCPU-minutes."]}}